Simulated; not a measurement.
{"formula": "Tm3Os", "space_group": "Pnma", "property": "surface energy and work function", "of": {"face": "(0 0 1)", "termination": "Os, with Tm at 0.56 Å beneath it as cut"}, "method": {"name": "r²SCAN on a slab", "program": "our DFT code", "known_error": "In our r²SCAN tests, work functions were 0.2 eV too low on average and up to 0.7 (37 faces of 16 crystals), and five elements' mean surface energies within 21% of measurement; compounds' are untested."}, "notes": ["The surface stress is rough: in our test on one face of a metal, it went from 0.8 to 1.9 N/m with the mesh and the thickness.", "The cut breaks 21.7 Tm–Tm (3.43 to 3.64 Å) and 12.4 Tm–Os (2.69 to 3.07 Å) bonds per nm², for the two new faces together.", "The slab is bare and stoichiometric. A learned potential (PET-OMat) chose its cut and starting positions, from which r²SCAN relaxed it. A reconstruction may have been missed, and no other thickness was tried.", "The values leave out spin–orbit coupling.", "The remaining notes are on the crystal's structure and ground state.", "Tm is calculated as trivalent, with its 4f electrons held in the core, so their moment and levels are left out. Its PAW file is pslibrary's, regenerated with an added f projector that was set by agreement with VASP.", "The ground state's values with spin–orbit coupling are our DFT code's without it, plus the changes that VASP finds in r²SCAN, since our DFT code can't add it with our PAW files that hold 4f electrons in the core."], "structure": {"cell": {"a": 7.285, "b": 8.846, "c": 6.202}, "sites": [["Tm", "4c", 0.0406, 0.25, 0.1265], ["Tm", "8d", 0.1739, 0.0626, 0.6679], ["Os", "4c", 0.3831, 0.25, 0.9642]], "relaxed_in": "r²SCAN", "starting_structure": "a calculated one from the Materials Project", "slab": {"atoms": 32, "thickness_A": 12.4, "surface_cell": {"a": 7.28, "b": 8.85, "gamma": 90.0}}}, "values": {"surface_energy_J_per_m2": 1.49, "work_function_eV": 3.3, "tensile_surface_stress_averaged_over_directions_N_per_m": -0.7, "outer_atoms_move_out_from_slab_middle_A": {"Os": -0.66}}, "ground_state": {"method": "r²SCAN", "program": "our DFT code", "energy_above_hull_meV_per_atom": 0, "magnetic_order_without_4f_moments": "none"}, "notes_on_the_results": {"notes": ["Another cut of this face gives 1.4 J/m²."]}, "run_times": {"this_property": ["The learned potential PET-OMat, first guess at the structure, which DFT may not use (16 atoms): 8 s on 4 vCPUs (Intel Xeon).", "The learned potential PET-OMat, screening and relaxations of candidate slabs, 3 runs (at most 112 atoms): from 45 s (1 face) to 5.0 min (14 faces) on 16 vCPUs, summing to 7.1 min.", "Our DFT code, r²SCAN relaxation in a fixed cell, 4 runs (cell with vacuum): from 41 s (32 atoms, 30 k-points, 5 steps) to 4.2 min (64 atoms, 16 k-points, 8 steps) on 16 vCPUs, summing to 7.3 min.", "Our DFT code, r²SCAN single point, 7 runs: from 29 s (16 atoms, 616 k-points) to 5.2 min (64 atoms, 25 k-points, cell with vacuum) on 16 vCPUs, summing to 10 min.", "Together these used 6.6 vCPU-hours.", "These runs were for 4 cuts of its faces together."]}}